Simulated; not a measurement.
{"formula": "Sc4CuGaAl2", "space_group": "R-3m", "property": "optical response and colour of a metal", "method": {"name": "r²SCAN", "program": "dft", "known_error": "In our tests on 21 metals, its reflectance near 633 nm missed the measured one by 4 percentage points in the median, but by 19 to 28 in copper, TiN and AuAl₂, and in an earlier test by 38 in VN."}, "notes": ["The spectrum is that of independent particles, without local fields or spin–orbit coupling. The free electrons' damping isn't calculated, but taken as 0.1 eV. The transitions between bands are smeared by 0.1 eV, and their lifetimes, which would smooth peaks and dips, are left out.", "A reflectance is a flat surface's at normal incidence, and the colour is that of its mirror reflection in daylight. They and ε are means over polarisations. The film is free-standing and has that mean ε, and the sunlight is AM1.5G. The sphere is far smaller than the wavelength, and a value for a range is a mean over photon energy.", "The lowest plasmon is taken as the first energy at which ε₁ rises through zero with an ε₂ under 2, or under 5 if that zero is sharp. The strongest peak of energy loss can lie far higher. Over 8 eV ε₁ often grazes zero, so the plasmon can be many eV wide, and another zero could have counted. Its energy hasn't been tested against measurement."], "structure": {"cell": {"a": 4.723, "c": 23.199}, "sites": [["Sc", "6c", 0, 0, 0.1233], ["Sc", "6c", 0, 0, 0.3735], ["Cu", "3a", 0, 0, 0], ["Ga", "3b", 0, 0, 0.5], ["Al", "6c", 0, 0, 0.2511]], "relaxed_in": "r²SCAN", "starting_structure": "a calculated one from the Alexandria database"}, "values": {"unscreened_plasma_energy_of_free_electrons_eV": 3.23, "polarisation_of_plasmon_and_onset": "none, as they are those of the mean ε", "lowest_plasmon_eV": 14.04, "interband_onset_eV": null, "reflectance_percent": {"450 nm": 48, "550 nm": 54, "633 nm": 56, "650 nm": 56}, "permittivity_at_633_nm": {"ε1": 1.3, "ε2": 24}, "interband_ε2": {"0.5 eV": 12, "0.75 eV": 8.8, "1 eV": 14, "1.25 eV": 23, "1.5 eV": 29, "2 eV": 23, "3 eV": 14, "5 eV": 7.4}, "colour_CIELAB": {"L*": 78, "a*": 1, "b*": 5, "C*": 5}, "sunlight_absorbed_by_an_opaque_piece_percent": 47, "daylight_through_a_10_nm_film_percent": 23, "width_of_hyperbolic_range_eV": 0.0, "absorption_of_a_small_sphere_in_water_um2_per_um3": {"400 to 700 nm": 15, "700 to 1350 nm": 3.9}, "mean_interband_ε2_from_800_to_2500_nm": 17}, "ground_state": {"method": "r²SCAN", "program": "dft", "energy_above_hull_meV_per_atom": 73, "magnetic_order": "none"}, "notes_on_the_results": {"notes": ["The free electrons' plasma energy is 3.23 eV (3.2 across c and 3.3 along c). The mean ε₁ first rises through zero at 0.73 eV, but with an ε₂ of 11 that is too damped to count as a plasmon. The lowest zero that is sharp, or has little loss, is the plasmon at 14.04 eV.", "Up to 8 eV, the mean ε₂ of the transitions between bands has a local peak of 29 at 1.5 eV. It is already over 1 at 0.3 eV, the lowest energy that is looked at, so no onset is given. A clear window, in which it stays under 1 just above the plasmon, is looked for only where the plasmon lies under 5 eV.", "The absorption of a small sphere of it in water has no strong, clear peak between 0.5 and 5 eV, but rises to 65 μm² per μm³ by 5 eV. The sphere's plasmon needs ε₁ near −3.5 and a small ε₂.", "From 2.54 eV to 2.84 eV, ε₁ is negative for one polarisation and positive for another, and that is the widest of several such stretches. But to count as hyperbolic it has to be larger in size than ε₂ in both, and no such range is 0.05 eV wide. Within that stretch it comes nearest at 2.64 eV, where ε is 0.44 + 15i across c and −0.33 + 15i along c."]}, "run_times": {"this_property": ["r²SCAN single point with independent-particle optics (8 atoms, 500 k-points, 106 bands, k·p interpolation between the k-points): 61 s on 4 vCPUs (AMD EPYC)."]}}